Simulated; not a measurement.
{"formula": "Ra2CuPoO6", "space_group": "I4/mmm", "property": "orbital make-up of the electronic states", "method": {"name": "r²SCAN+U (U = 3 eV on Cu), with Löwdin's projections of the states", "program": "our DFT code", "known_error": "In our tests on eleven compounds of Cr to Ni, VASP's U, which acts on other orbitals than our DFT code's, gave the d states 1 to 9 points more of the valence edge, in one made the lowest empty state another band's, and moved the d states' centre up by up to 0.4 eV and the anion's p down by up to 0.6 in the five where those were compared, while another choice of orbitals often changes a share by 10 to 60% of itself."}, "notes": ["Our DFT code projects the states on free atoms' orbitals, made orthogonal by Löwdin's method, and our own script averages over energy, so counts and shares are approximate.", "A shell's centre is the mean energy of the middle 80% of its filled states, over all its element's atoms, and its marks are the means around their 10% and 90% points. Its count includes its share of the bonds, so a formally empty shell has one too.", "What a shell has below the lowest energy that is counted, as in the 2s bands of N, O and F, is left out, so its count can be short.", "Energies are from the valence-band top, and states are counted down to −12 eV. A shell may have gaps between its marks, so its centre is a mean and needn't be a level. Weight in a distant band can pull a mark far out, and the centre too.", "The U lowers the filled states of the shell that it acts on and raises the empty ones, so these figures depend on its size.", "The shares of the highest filled and the lowest empty state are means over any states that are degenerate with them. Those within 0.3 eV can differ, since a flatter band nearby can outweigh that state.", "The empty d shell of Ra is projected on for the shares, and not for the counts.", "The d shell of Ra is wide enough to take in part of the neighbours' states, so its weight in the filled states can be too high.", "These states are calculated without spin–orbit coupling, which would split Po 6p.", "The remaining notes are on the crystal's structure and ground state.", "Nearly all the compounds of Po and Ra from which the hull is built are copies of like elements' compounds, so a missing competing phase is likelier than usual.", "Without spin–orbit coupling, the gap in r²SCAN+U of a compound of Pb, Bi or Po can be far wider than the real one, as it is in PbTe and Bi₂Te₃.", "r²SCAN+U can choose the wrong magnetic order, or give one to a crystal that really has none."], "caution": "Some of these results are doubtful; see the notes after them.", "values": {"filled_shells": {"Cu 3d": {"electrons_per_atom": 9.2, "centre_eV": -3.61, "lower_mark_eV": -5.1, "upper_mark_eV": -1.5}, "Po 6p": {"electrons_per_atom": 1.3, "centre_eV": -4.84, "lower_mark_eV": -6.4, "upper_mark_eV": -2.4}, "O 2p": {"electrons_per_atom": 5.2, "centre_eV": -1.89, "lower_mark_eV": -5.4, "upper_mark_eV": -0.6}}, "shares_within_0.3_eV_of_the_valence_band_top_percent": {"O 2p": 94, "Cu 3d": 3, "Ra 6d": 1, "the rest": 2}, "shares_within_0.3_eV_of_the_conduction_band_bottom_percent": {"O 2p": 57, "Cu 3d": 2, "Ra 6d": 1, "the rest": 40}, "shares_of_the_highest_filled_state_percent": {"O 2p": 99, "the rest": 1}, "shares_of_the_lowest_empty_state_percent": {"O 2p": 54, "Cu 3d": 5, "Ra 6d": 1, "the rest": 40}}, "structure": {"cell": {"a": 5.777, "c": 9.029}, "sites": [["Ra", "4d", 0, 0.5, 0.25], ["Cu", "2a", 0, 0, 0], ["Po", "2b", 0, 0, 0.5], ["O", "4e", 0, 0, 0.2758], ["O", "8h", 0.2447, 0.2447, 0]], "relaxed_in": "r²SCAN+U (U = 3 eV on Cu)", "starting_structure": "a guess, made by putting other elements into another crystal's structure, with its cell estimated from like compounds, by learned potentials and a fit to DFT's volumes"}, "ground_state": {"method": "r²SCAN+U", "program": "our DFT code", "energy_above_hull_meV_per_atom": 10, "magnetic_order": "antiferromagnetic"}, "notes_on_the_results": {"notes": ["The rest of the states lies in shells that aren't named, such as most elements' outer s, or in no orbital, as between the atoms. At the conduction-band bottom it is so large that the named shells are a poor description. Most metals' empty p shells aren't projected on, so their neighbours' counts and shares take in part of that weight.", "The remaining notes are on the crystal's structure and ground state.", "The crystal's relaxation began in space group I4/m with 10 atoms in the primitive cell, and ended within 0.03 Å of the higher symmetry of space group I4/mmm.", "The crystal lies 10 meV per atom above another structure of this formula, one built by analogy with a form of Ba₂CuTeO₆, in space group P-1.", "The electrons with a U may settle in several states, and this is the lowest that a search found in this cell."]}, "run_times": {"this_property": ["Our DFT code, r²SCAN+U single point with density of states, 2 runs (20 atoms, 100 k-points, 567-point k-mesh for the density of states, spin-polarised): 2.6 to 2.9 min each on 16 vCPUs (Intel Xeon).", "Of these, the runs added for the analysis of the shells (methods run: r²SCAN+U) used 42 vCPU-minutes.", "Of these, the runs added for the analysis of the band edges (methods run: r²SCAN+U) used 47 vCPU-minutes.", "A calculation may also rest on runs that weren't added for it."]}}